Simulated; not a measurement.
{"formula": "MgZn7Se8", "space_group": "F-43m", "property": "a dopant's or impurity's charge states, levels and formation energy", "of": {"defect": "Li on Mg's site"}, "series": ["Guests on Mg's site in MgZn7Se8 (F-43m)", "Li on Mg's site in different crystals"], "results": {"r²SCAN": {"method": {"name": "r²SCAN supercell at one k-point, searched from several starting structures in PBEsol, corrected for its size, and set against HSE06's band edges, with the energies of the states that are stable or nearly so from a larger supercell of 128 atoms", "program": "VASP 6.6.1 for the supercells and the alignment of the band edges, and our DFT code for the host's permittivities, gap in HSE06 and competing phases, with our own scripts for the search, the relaxations and the size correction", "known_error": "As it's run here, 23 levels of single acceptors were 0.20 eV from measured ones on average, or 48% of their mean depth, and mostly too deep. It gave no value for 1 more, which may be the harder ones. The tests of the method as it's run here weren't blind: the calculation, and our rules for which values count, were refined after results on those cases had been seen, though nothing was fitted to them. With earlier builds and no larger supercell, a blind test missed our pass mark on 15 acceptors, whose depths were 0.20 eV from measured ones on average (75% of the mean depth), and mostly too large. Formation energies were checked only for 8 interstitial 3d metals in Si, and were 0.43 eV (16%) from measured ones on average, and mostly too low.", "formation_energies": "They are VASP's, all lowered by 0.01 eV, which is our DFT code's difference from it on single points at a charge of −1, each with its own elements. That is because VASP's PAW files here are lighter."}, "values": {"host_band_gap_in_HSE06_eV": 2.5, "stable_charges": [0, -1], "transition_levels": [{"charges": "0/-1", "rests_on": "a hydrogen-like model with r²SCAN's band mass", "above_valence_band_eV": 0.13, "below_conduction_band_eV": 2.37, "kind": "shallow acceptor"}], "formation_energy_with_fermi_level_at_valence_band_top_eV": {"+1": 1.13, "0": 1.1, "-1": 1.24}, "formation_energy_with_fermi_level_in_mid_gap_eV": -0.01, "growth_for_these_energies": {"favours_the_defect": "most", "chemical_potentials_from_elements_at_0_K_eV": {"Li": -2.13, "Mg": -2.91}, "in_equilibrium_with": ["the phases into which the crystal would decompose, in its place", "solid MgSe₂ from the Materials Project", "solid Li₂Se from the Materials Project", "solid MgSe from the Materials Project"]}}, "bader_charges": {"method": "Bader's partition of r²SCAN's density in our DFT code, on VASP's structures and spins, in units of e. They are usually much smaller than formal charges.", "by_the_cell's_charge": {"−1": {"guest": 0.87, "atom_that_it_replaces": 1.64, "nearest_neighbours": [{"element": "Se", "count": 4, "mean_charge": -0.94, "in_the_perfect_crystal": -1.04}]}}}, "second_code": {"method": "Our DFT code repeated the stable states in r²SCAN as single points on VASP's structures and spins, with its own PAW files and its own energies of the elements. It then searched each for a lower electronic state, with the spin free and the atoms held. The structures, the band edges, any change in a larger supercell and any hydrogen-like estimate are taken from the first calculation, so those aren't checked.", "formation_energy_from_the_elements_in_mid_gap": {"VASP_eV": 0.78, "dft_eV": 0.77, "difference_as_percent": -1.5}, "search_by_charge": {"−1": "It found no state more than 0.05 eV lower."}}}, "HSE06": {"method": {"name": "HSE06 supercell at one k-point, with the atoms relaxed from where r²SCAN left them after a search in PBEsol, and corrected for its size, with r²SCAN's changes of energy in a larger supercell of 128 atoms", "program": "Our DFT code, after the semilocal runs in VASP 6.6.1, with our own scripts for the search, the relaxations and the size correction", "known_error": "As it's run here, 22 levels of single acceptors were 0.12 eV from measured ones on average, or 29% of their mean depth. It gave no value for 2 more, which may be the harder ones. The tests of the method as it's run here weren't blind: the calculation, and our rules for which values count, were refined after results on those cases had been seen, though nothing was fitted to them."}, "values": {"host_band_gap_eV": 2.5, "stable_charges": [1, -1], "further_charges_may_be_stable": true, "transition_levels": [{"charges": "+1/-1", "above_valence_band_eV": 0.14, "below_conduction_band_eV": 2.36}]}}, "DD-RSH-CAM": {"method": {"name": "DD-RSH-CAM supercell at one k-point, with the atoms relaxed from where r²SCAN left them after a search in PBEsol, and corrected for its size, with r²SCAN's changes of energy in a larger supercell of 128 atoms", "program": "Our DFT code, after the semilocal runs in VASP 6.6.1, with our own scripts for the search, the relaxations and the size correction", "known_error": "As it's run here, 20 levels of single acceptors were 0.53 eV from measured ones on average, or 122% of their mean depth, and mostly too deep. We count that as a miss. It gave no value for 4 more, which may be the harder ones. The tests of the method as it's run here weren't blind: the calculation, and our rules for which values count, were refined after results on those cases had been seen, though nothing was fitted to them."}, "values": {"host_band_gap_eV": 3.2, "stable_charges": [1, -1], "further_charges_may_be_stable": true, "transition_levels": [{"charges": "+1/-1", "above_valence_band_eV": 0.42, "below_conduction_band_eV": 2.78}]}}}, "agreement": "The functionals r²SCAN, HSE06 and DD-RSH-CAM agree that this defect can turn negative (an acceptor level), but not on whether it can also turn positive (a donor level): in r²SCAN it is stable at a charge of 0 and −1; in HSE06 and DD-RSH-CAM at +1 and −1. A level counts here however deep it is, and needn't dope the crystal. Further charges may be stable in HSE06 and DD-RSH-CAM. The one level that can be compared is (+1/−1): HSE06 and DD-RSH-CAM put it 6% and 13% of the way up their gaps, and differ by 7% of the gap. These results aren't independent: the hybrids start from r²SCAN's structures and spins, or from each other's, and try no other charge, and r²SCAN takes HSE06's band edges.", "formation_energy_from_the_elements_in_mid_gap": {"about": "The guest comes from its element at 0 K, and any atom that it replaces returns to its own, so no compound limits their chemical potentials. The Fermi level is in the middle of HSE06's gap, and each method has its own lowest charge there. The elements have r²SCAN's structures and magnetic orders in each method, but for weak moments and moves worth under 0.05 eV, and any change that r²SCAN found in a larger supercell is added in each. Unless it's noted otherwise, the r²SCAN and rev-vdW-DF2 values are VASP's, shifted by our DFT code's difference from it on single points in r²SCAN. The HSE06 value comes from the same code and supercells as its levels, with no dispersion forces. The rev-vdW-DF2 value comes from single points in VASP on r²SCAN's structures and spins, at each charge within 0.5 eV of the lowest in r²SCAN. HSE06's and rev-vdW-DF2's formation energies haven't been checked against measurements.", "r²SCAN": {"program": "VASP, shifted towards our DFT code", "charge": -1, "energy_eV": 0.77}, "HSE06": {"program": "our DFT code", "charge": -1, "energy_eV": 0.77, "by_charge_with_fermi_level_at_valence_band_top_eV": {"+1": 1.74, "−1": 2.02}}, "rev-vdW-DF2": {"program": "VASP, shifted towards our DFT code", "charge": -1, "energy_eV": 0.64}, "agreement": {"on_the_sign": "they agree", "spread_eV": 0.13, "spread_as_percent_of_the_mean_size": 18}}, "explaining_quantities": {"about": "These are for the first supercell, and the charges that came out stable, except those whose energy is only an estimate. Each functional relaxes from the last one's structure, and stops once it's predicted to gain under 8 meV more (16 in r²SCAN, after its first step), so distances may be a few hundredths of an Å off its own minimum, or still the last one's. One k-point can split bonds that should be equal, by as much as 6% for a soft centre in a narrow gap, and so a splitting of that size doesn't show a real distortion. A guest's move off its site may be false too. Orbitals are Kohn–Sham ones at the supercell's one k-point, which misses the band edges, and count from that functional's own valence-band top with no correction for the cell's charge, so they aren't transition levels. The nearest atoms needn't all be bonded.", "host_band_edges_on_r²SCAN's_structure_with_the_mean_potentials_aligned": {"r²SCAN": {"valence_band_top_eV": 0.0, "conduction_band_bottom_eV": 1.95}, "HSE06": {"valence_band_top_eV": -0.34, "conduction_band_bottom_eV": 2.16}}, "host_static_permittivity_in_r²SCAN_principal_values": [9.2, 9.2, 9.2], "r²SCAN": {"moments_and_shares": "within VASP's atomic spheres", "nearest_atoms_of_the_replaced_atom_Å": {"Se": [2.52, 2.52, 2.53, 2.53]}, "by_charge": {"-1": {"no_atom_moved_in_this_functional": true, "nearest_atoms_Å": {"Se": [2.44, 2.44, 2.44, 2.45]}, "guest_off_its_site_Å": 0.02, "largest_move_of_a_host_atom_Å": 0.1, "the_cell's_moment_μB": 0, "highest_filled_orbital": {"eV": -0.01, "percent_on_the_guest": 0}, "lowest_empty_orbital": {"eV": 2.85, "percent_on_the_guest": 0}}}}, "HSE06": {"moments_and_shares": "Hirshfeld's and Voronoi's, in our DFT code", "nearest_atoms_of_the_replaced_atom_Å": {"Se": [2.52, 2.52, 2.53, 2.53]}, "by_charge": {"+1": {"nearest_atoms_Å": {"Se": [2.34, 2.35, 2.48, 2.49]}, "guest_off_its_site_Å": 0.48, "largest_move_of_a_host_atom_Å": 0.9, "the_cell's_moment_μB": 0, "highest_filled_orbital": {"eV": -0.15, "percent_on_the_guest": 1}, "lowest_empty_orbital": {"eV": 2.48, "percent_on_the_guest": 1}}, "-1": {"no_atom_moved_in_this_functional": true, "nearest_atoms_Å": {"Se": [2.44, 2.44, 2.44, 2.45]}, "guest_off_its_site_Å": 0.02, "largest_move_of_a_host_atom_Å": 0.1, "the_cell's_moment_μB": 0, "highest_filled_orbital": {"eV": -0.02, "percent_on_the_guest": 1}, "lowest_empty_orbital": {"eV": 3.42, "percent_on_the_guest": 0}}}}, "DD-RSH-CAM": {"moments_and_shares": "Hirshfeld's and Voronoi's, in our DFT code", "nearest_atoms_of_the_replaced_atom_Å": {"Se": [2.51, 2.51, 2.51, 2.51]}, "by_charge": {"+1": {"nearest_atoms_Å": {"Se": [2.33, 2.33, 2.46, 2.47]}, "guest_off_its_site_Å": 0.5, "largest_move_of_a_host_atom_Å": 0.89, "the_cell's_moment_μB": 0, "highest_filled_orbital": {"eV": -0.15, "percent_on_the_guest": 1}, "lowest_empty_orbital": {"eV": 2.98, "percent_on_the_guest": 1}}, "-1": {"no_atom_moved_in_this_functional": true, "nearest_atoms_Å": {"Se": [2.43, 2.43, 2.43, 2.43]}, "guest_off_its_site_Å": 0.02, "largest_move_of_a_host_atom_Å": 0.1, "the_cell's_moment_μB": 0, "highest_filled_orbital": {"eV": -0.01, "percent_on_the_guest": 1}, "lowest_empty_orbital": {"eV": 4.13, "percent_on_the_guest": 0}}}}}, "structure": {"host": {"relaxed_in": "r²SCAN", "relaxed_by": "our DFT code", "cell": {"a": 11.404}, "sites": [["Mg", "4a", 0, 0, 0], ["Zn", "4b", 0.5, 0.5, 0.5], ["Zn", "24g", 0.0001, 0.25, 0.25], ["Se", "16e", 0.128, 0.128, 0.128], ["Se", "16e", 0.6251, 0.6251, 0.6251]], "starting_structure": "an ordered model of a disordered alloy, made by putting other elements into a structure from the Materials Project or the Crystallography Open Database and relaxing it with the learned potential PET-OMat"}, "defect_in_r²SCAN": {"supercell_vectors_Å": [[0.0, 11.404, 0.0], [-11.404, 0.0, 0.0], [0.0, 0.0, 11.404]], "the_16_nearest_atoms_from_the_guest_by_charge_Å": {"-1": [["Se", 1.39, 1.39, 1.44], ["Se", -1.44, 1.39, -1.4], ["Se", 1.39, -1.44, -1.4], ["Se", -1.41, -1.41, 1.41], ["Zn", -0.06, 2.8, -2.8], ["Zn", 2.8, -0.06, -2.8], ["Zn", 2.8, 2.8, 0.06], ["Zn", 0.01, 2.8, 2.84], ["Zn", 2.8, 0.02, 2.84], ["Zn", -2.84, 0.02, -2.8], ["Zn", 2.8, -2.84, -0.02], ["Zn", -2.84, 2.8, -0.02], ["Zn", 0.02, -2.84, -2.8], ["Zn", -0.06, -2.83, 2.83], ["Zn", -2.83, -2.83, 0.05], ["Zn", -2.83, -0.06, 2.83]]}}}, "notes": {"on all the methods": ["Charges from +1 to −1 were calculated, in a supercell of 64 atoms whose images lie 11.4 Å apart. There, at one mean-value k-point, away from Γ, VASP relaxed 27 defect structures with PBEsol, and then, with r²SCAN, the best at each charge that the defect held. A relaxation stops, often at its first step in the second functional, once it is predicted to gain under 4 meV more in the first or 8 meV in the second (16 after its first step), and that gain is counted. One that runs out of steps may have up to 50 meV left. The size correction (after Kumagai and Oba) uses a static permittivity of 9.2. Of the structures in PBEsol, 16 began from random distortions, at charges of +1 and −1, and eleven of these came to no usable end. Where PBEsol left other forms near the best there, the lowest few were relaxed in r²SCAN too. Last, two in PBEsol began from the best structure of a nearby charge. That stage found no clearly lower state that is counted.", "Only the nearest neighbours are listed, so longer bonds may be left out.", "Every value leaves out spin–orbit coupling, which in r²SCAN narrows the host's gap by 0.12 eV (6%).", "The host was relaxed with its symmetry kept. On a coarser k-mesh that both codes took, VASP's gap with the supercell's PAW files differs from our DFT code's in HSE06 by −0.019 eV (−0.7%), and in DD-RSH-CAM by −0.023 eV (−0.7%).", "DD-RSH-CAM's share of exact exchange comes from the electronic permittivity in r²SCAN, and wasn't made self-consistent. Fitted to the screening in the random-phase approximation on r²SCAN's bands, its inverse range is 1.22 Å⁻¹.", "The search can still miss a lower structure. In 91 settled defects of a random sample, twelve further random starting structures at each charge that they held lowered the least energy at some Fermi level by over 0.1 eV in 11, in r²SCAN's first supercell. The median of those falls was 0.4 eV (17% of the gap), and the largest 1.9 eV. Counting unstable charges too, 27 of 424 states fell by over 0.1 eV. This record's values include no such further random structures.", "To scale any error here, 0.1 eV is 4% of this crystal's gap in HSE06. The tests and other runs of ours that the methods' notes cite mostly used earlier builds of the programs."], "on r²SCAN": ["Aligned by the mean electrostatic potential, HSE06's valence-band top lies 0.34 eV below r²SCAN's, and its conduction-band bottom 0.20 eV above r²SCAN's, whose gap is 1.95 eV with the supercell's settings. Unless it is said below, a deep level stays put while those edges move, so its depth changes by that edge's shift.", "With r²SCAN, VASP also relaxed the states that are stable or nearly so in a larger supercell, of 128 atoms whose images lie 16.1 Å apart, and corrected them likewise. That changed their energies by +0.02 eV at +1 and 0.00 eV at −1. The results include those changes, while the structures are the first cell's. Any other charge takes the change of the nearest one that was repeated. Counting from the valence-band top, the first cell alone gave (0/−1) shallow, about 0.13 eV from the valence-band top by a hydrogen-like model.", "The level (0/−1) is shallow: no deeper state of its hole was found by a search that began in PBEsol, and a hydrogen-like model with a calculated band mass of 0.8 free-electron masses binds it by roughly 0.13 eV. No positive state was found to be stable in the gap (though +1 misses by only 0.02 eV).", "At a charge of −1, it has 4 Se at 2.44 Å, where Mg had 4 Se at 2.53 Å.", "At a charge of +1 it or the atoms near it can rearrange, but the best such structure that was found misses being stable by 0.02 eV where it comes nearest: it has 4 Se at 2.35 to 2.49 Å, where Mg had 4 Se at 2.53 Å, and lies 0.5 Å off the site, and 2 Se atoms have moved 0.9 Å off their sites, and two Se have formed a bond of 2.43 Å.", "These energies put the crystal 8 meV per atom above its competing phases of other formulas, which is within the functional's error, so it is taken as level with them, which narrows the chemical potentials' range or fixes them.", "With the Fermi level less than 1.26 eV below the conduction-band bottom its energy is below zero, so it would form until it had pushed the Fermi level back.", "HSE06 often makes so wide a gap too narrow, by a few tenths of an eV or, in the widest, by over 2 eV, so levels may lie further from one edge or both than is given, and one just inside the true gap may be missed. The edges' error also passes into the formation energies of charged states, and of those with a shallow or localised carrier.", "The chemical potentials rest on energies at 0 K in r²SCAN, by our DFT code, of the elements, the host and any competing phases, each relaxed within its symmetry and searched for lower magnetic states in small cells. Those phases were picked from lists of known and predicted crystals by earlier calculations and learned potentials' estimates, so one may have been missed. Unmeasured cells that seem to be only the host with a little of the guest weren't counted."], "on HSE06": ["Our DFT code then relaxed the perfect cell and three of the defect's structures in HSE06, on the same lattice. The perfect cell's atoms hardly moved. The valence-band top and the gap of 2.50 eV are HSE06's by our DFT code for the crystal's own cell, whose atoms were relaxed likewise, but on a k-mesh and with its symmetry kept. That hardly changed the gap.", "At each structure's end our DFT code searched for a lower electronic state, with the net spin free. The atoms were held in that search, so it can miss a state that is lower only once they have moved. For the states that count it found none more than 0.03 eV lower.", "With r²SCAN, VASP also relaxed the states that are stable or nearly so in a larger supercell, of 128 atoms whose images lie 16.1 Å apart, and corrected them likewise. That changed their energies by +0.02 eV at +1 and 0.00 eV at −1. HSE06 wasn't run in that cell, and its energies at those charges are given the same changes. Any other charge takes the change of the nearest one that was repeated.", "As the Fermi level rises through the gap, the defect's charge goes from +1 to −1. (+1/−1) lies 0.14 eV above the valence-band top and 2.36 eV below the conduction-band bottom. It takes more than one electron at once, but there the charge 0 lies 0.01 eV higher by a hydrogen-like estimate, so near that a negative U isn't shown.", "Counting from the valence-band top, the study from r²SCAN's energies, in the same gap, has (0/−1) shallow, about 0.13 eV from the valence-band top by a hydrogen-like model.", "At a charge of −1, it has 4 Se at 2.44 Å, where Mg had 4 Se at 2.53 Å. At a charge of +1, it has 4 Se at 2.34 to 2.49 Å, where Mg had 4 Se at 2.53 Å, and lies 0.5 Å off the site, and 2 Se atoms have moved 0.9 Å off their sites, and two Se have formed a bond of 2.40 Å.", "In HSE06 some of the charge is in a band at a charge of 0, so that state is left out.", "The defect's own relaxation in HSE06 gained 0.01 eV at +1 and 0.00 eV at −1.", "These further numbers aren't settled. A state at a charge of 0 isn't counted, since some of the charge is in a band. If it is counted, then by HSE06's own states, at +1, 0 and −1, (+1/0) lies 0.10 eV above the valence-band top, and (0/−1) lies 0.18 eV above the valence-band top. The energy of so spread a hole depends on the cell. At its one k-point, the perfect crystal's highest filled level lies 0.13 eV below the valence-band top, and the hole gains up to 0.09 eV by exchange with itself.", "A charge of 0 came out stable in r²SCAN, and here its energy is only an estimate, so the level that skips it may be false.", "HSE06 often makes so wide a gap too narrow, by a few tenths of an eV or, in the widest, by over 2 eV, so levels may lie further from one edge or both than is given, and one just inside the true gap may be missed.", "This Li has no valence electron left to give once the defect's charge is −1, so at +1 the further holes are on the host's atoms."], "on DD-RSH-CAM": ["Our DFT code then relaxed the perfect cell and three of the defect's structures in DD-RSH-CAM, on the same lattice. The perfect cell's atoms moved by up to 0.01 Å, which gained 0.02 eV, and the defect's structures were given the same moves beforehand. The valence-band top and the gap of 3.20 eV are DD-RSH-CAM's by our DFT code for the crystal's own cell, whose atoms were relaxed likewise, but on a k-mesh and with its symmetry kept. That hardly changed the gap. DD-RSH-CAM's share of exact exchange falls from 100% at short range to 16% at long range, which is the inverse of the crystal's electronic permittivity, and is half way between at 0.4 Å.", "At each structure's end our DFT code searched for a lower electronic state, with the net spin free. The atoms were held in that search, so it can miss a state that is lower only once they have moved. For the states that count it found none more than 0.03 eV lower.", "With r²SCAN, VASP also relaxed the states that are stable or nearly so in a larger supercell, of 128 atoms whose images lie 16.1 Å apart, and corrected them likewise. That changed their energies by +0.02 eV at +1 and 0.00 eV at −1. DD-RSH-CAM wasn't run in that cell, and its energies at those charges are given the same changes. Any other charge takes the change of the nearest one that was repeated.", "As the Fermi level rises through the gap, the defect's charge goes from +1 to −1. (+1/−1) lies 0.42 eV above the valence-band top and 2.78 eV below the conduction-band bottom. It takes more than one electron at once (negative U), and there the charge 0 lies 0.29 eV higher by a hydrogen-like estimate.", "Counting from the valence-band top, the study from r²SCAN's energies, in HSE06's gap of 2.5 eV, has (0/−1) shallow, about 0.13 eV from the valence-band top by a hydrogen-like model.", "At a charge of −1, it has 4 Se at 2.43 Å, where Mg had 4 Se at 2.52 Å. At a charge of +1, it has 4 Se at 2.33 to 2.47 Å, where Mg had 4 Se at 2.52 Å, and lies 0.5 Å off the site, and 2 Se atoms have moved 0.9 Å off their sites, and two Se have formed a bond of 2.39 Å.", "In DD-RSH-CAM some of the charge is in a band at a charge of 0, so that state is left out.", "The defect's own relaxation in DD-RSH-CAM gained 0.01 eV at +1 and 0.00 eV at −1.", "A charge of 0 came out stable in r²SCAN, and here its energy is only an estimate, so the level that skips it may be false.", "This Li has no valence electron left to give once the defect's charge is −1, so at +1 the further holes are on the host's atoms."]}, "run_times": ["HSE06 single point, with a search for lower states, in our DFT code (64 atoms): 294 s on 8 vCPUs (Intel Xeon).", "HSE06 relaxation, with a search for lower states, in our DFT code, 4 runs (64 atoms): 232 to 358 s each on 8 vCPUs (AMD EPYC, Intel Xeon).", "HSE06 band edges of the host in our DFT code (16 atoms): 20 s on 16 vCPUs (AMD EPYC).", "HSE06 relaxation of the host's own cell in our DFT code (16 atoms): 105 s on 8 vCPUs (Intel Xeon).", "HSE06 band edges of the host in our DFT code (16 atoms): 64 s on 8 vCPUs (AMD EPYC).", "DD-RSH-CAM single point, with a search for lower states, in our DFT code (64 atoms): 795 s on 8 vCPUs (Intel Xeon).", "DD-RSH-CAM relaxation, with a search for lower states, in our DFT code, 4 runs (64 atoms): 303 to 1,896 s each on 8 vCPUs (AMD EPYC, Intel Xeon).", "DD-RSH-CAM band edges of the host in our DFT code (16 atoms): 48 s on 16 vCPUs (AMD EPYC).", "DD-RSH-CAM relaxation of the host's own cell in our DFT code (16 atoms): 224 s on 8 vCPUs (Intel Xeon).", "DD-RSH-CAM band edges of the host in our DFT code (16 atoms): 260 s on 8 vCPUs (Intel Xeon).", "HSE06 single point of a reference in our DFT code, 2 runs (1 to 2 atoms): 7 to 17 s each on 8 vCPUs (AMD EPYC).", "r²SCAN single point, with a search for lower states, in our DFT code, 2 runs (64 atoms): 53 to 126 s each on 8 vCPUs (AMD EPYC, Intel Xeon).", "r²SCAN single point of a reference in our DFT code, 2 runs (1 to 2 atoms): 2 to 3 s each on 8 vCPUs (AMD EPYC)."]}